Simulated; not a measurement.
{"formula": "ZnGeN2", "space_group": "P2_1/c", "property": "Seebeck coefficient against doping and temperature", "of": {"carriers": "electrons"}, "method": {"name": "Boltzmann equation at a constant relaxation time, on r²SCAN's bands with spin–orbit coupling", "program": "The DFT code and BoltzTraP2 26.3.1", "known_error": "In our only tests with gaps over 1 eV in r²SCAN, on three oxides and TiCoSb, whose gaps reach 2.2 eV, it fell short of all 14 measured coefficients, typically by a third."}, "notes": ["BoltzTraP2 interpolated the bands from 187 k-points that symmetry leaves distinct, and misses further points near the edges by about 1 meV.", "Each mass is that of one parabolic band with as many electrons and the same conductivity or Seebeck coefficient.", "The values without an axis are for grains of all orientations side by side. In so low a symmetry the axes are the conductivity's principal ones, which are found anew at each doping and temperature.", "While one sign of carrier conducts, the coefficient depends on how the relaxation time changes with energy, and not on its length. The second set of values has scattering in proportion to the density of states, which in doped crystals missed measurements by more, nearly always falling short, and sometimes had the wrong sign.", "The highest power factor is sought among the dopings of 10¹⁷ to 10²¹ per cm³ that give the coefficient the carriers' own sign, and leave the Fermi level within 0.5 eV of the gap.", "Doping only moves the Fermi level in the static crystal's bands, which is crude at 10²¹ per cm³. Phonon drag and polarons are left out, and whether the crystal can be so doped or so heated isn't calculated.", "The remaining notes are on the crystal's structure and ground state.", "The gap in r²SCAN is typically 20 to 30% too narrow, by our tests."], "caution": "Some of these results are doubtful; see the notes after them.", "structure": {"cell": {"a": 5.477, "b": 6.381, "c": 5.47, "beta": 91.22}, "sites": [["Zn", "4e", 0.1751, 0.1325, 0.4063], ["Ge", "4e", 0.3327, 0.6373, 0.4156], ["N", "4e", 0.2038, 0.6468, 0.101], ["N", "4e", 0.3206, 0.1218, 0.0766]], "relaxed_in": "r²SCAN", "starting_structure": "a calculated one from the Alexandria database"}, "values": {"net_doping_per_cm3": [1e+18, 1e+19, 1e+20, 1e+21], "seebeck_coefficient_microvolt_per_K": {"300 K": [-291, -119, -31, null], "600 K": [-381, -194, -62, null], "900 K": [-436, -244, -91, null]}, "seebeck_coefficient_with_scattering_by_density_of_states_microvolt_per_K": {"300 K": [-241, -82, -14, null], "600 K": [-328, -145, -29, null], "900 K": [-380, -190, -47, null]}, "seebeck_coefficient_by_axis_microvolt_per_K": {"best conducting": {"300 K": [-291, -119, -32, null], "600 K": [-382, -194, -63, null], "900 K": [-437, -245, -92, null]}, "second": {"300 K": [-291, -119, -31, null], "600 K": [-381, -193, -62, null], "900 K": [-436, -244, -91, null]}, "third": {"300 K": [-290, -119, -31, null], "600 K": [-381, -193, -62, null], "900 K": [-436, -244, -90, null]}}, "conductivity_over_relaxation_time_1e18_per_ohm_m_s": {"300 K": [0.13, 1.3, 11, null], "600 K": [0.13, 1.2, 10, null], "900 K": [0.12, 1.2, 10, null]}, "conductivity_over_relaxation_time_by_axis_1e18_per_ohm_m_s": {"best conducting": {"300 K": [0.14, 1.3, 11, null], "600 K": [0.13, 1.3, 11, null], "900 K": [0.13, 1.2, 11, null]}, "second": {"300 K": [0.13, 1.3, 10, null], "600 K": [0.12, 1.2, 10, null], "900 K": [0.12, 1.1, 9.8, null]}, "third": {"300 K": [0.13, 1.2, 10, null], "600 K": [0.12, 1.2, 10, null], "900 K": [0.12, 1.1, 9.7, null]}}, "fermi_level_above_the_conduction_band_bottom_eV": {"300 K": [-0.02, 0.07, 0.34, null], "600 K": [-0.1, 0.04, 0.33, null], "900 K": [-0.2, 0.0, 0.31, null]}, "conductivity_mass_in_electron_masses": {"300 K": [0.21, 0.22, 0.27, null], "600 K": [0.22, 0.23, 0.27, null], "900 K": [0.24, 0.24, 0.28, null]}, "seebeck_mass_in_electron_masses": {"300 K": [0.2, 0.21, 0.23, null], "600 K": [0.21, 0.21, 0.23, null], "900 K": [0.21, 0.22, 0.23, null]}, "highest_power_factor_over_relaxation_time_1e10_W_per_m_K2_s": {"300 K": 1.8, "600 K": 5.0, "900 K": 9.0}, "doping_at_that_power_factor_per_cm3": {"300 K": 8e+18, "600 K": 2e+19, "900 K": 4e+19}, "seebeck_coefficient_at_that_power_factor_microvolt_per_K": {"300 K": -131, "600 K": -135, "900 K": -136}, "gap_of_these_bands_eV": 2.06}, "ground_state": {"method": "r²SCAN", "program": "dft", "energy_above_hull_meV_per_atom": 81, "magnetic_order": "none"}, "notes_on_the_results": {"notes": ["The bands have a gap of 2.06 eV, against a gap of 2.06 eV without spin–orbit coupling.", "Within 0.3 eV of their bottom, the conduction bands have minima at Γ (one valley).", "A null Seebeck coefficient at one doping is where the Fermi level would lie over 0.5 eV beyond the gap, which wasn't calculated.", "The remaining notes are on the crystal's structure and ground state.", "The crystal lies 81 meV per atom above another structure of this formula, a measured one (COD 1528213) in space group Pna2_1."]}, "run_times": {"this_property": ["r²SCAN+SOC single point with band energies, 3 runs (16 atoms, 54 k-points): from 23 s (bands at 46 k-points) to 52 s (bands at 65 k-points) on 16 vCPUs (Intel Xeon), summing to 2.1 min.", "BoltzTraP2, band interpolation and Boltzmann transport (16 atoms, 8 bands, 187 irreducible k-points): 4 s on 4 vCPUs (Intel Xeon).", "BoltzTraP2, band interpolation and search for valleys (16 atoms, 8 bands, 187 irreducible k-points): 2 s on 4 vCPUs (Intel Xeon).", "Together these used 33 vCPU-minutes."]}}